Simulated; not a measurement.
{"formula": "ZrSiO4", "space_group": "I4_1/amd", "property": "a dopant's or impurity's charge states, levels and formation energy", "of": {"defect": "Sb on Si's site"}, "series": ["Guests on Si's site in ZrSiO4 (I4_1/amd)", "Sb on Si's site in different crystals"], "results": {"r²SCAN": {"method": {"name": "r²SCAN supercell at one k-point, searched from several starting structures in PBEsol, corrected for its size, and set against HSE06's band edges, with the energies of the states that are stable or nearly so from a larger supercell of 252 atoms", "program": "VASP 6.6.1 for the supercells and the alignment of the band edges, and our DFT code for the host's permittivities, gap in HSE06 and competing phases, with our own scripts for the search, the relaxations and the size correction", "known_error": "As it's run here, 16 levels of single donors were 0.12 eV from measured ones on average, or 39% of their mean depth. It gave no value for 4 more, which may be the harder ones. The tests of the method as it's run here weren't blind: the calculation, and our rules for which values count, were refined after results on those cases had been seen, though nothing was fitted to them. With earlier builds and no larger supercell, a blind test missed our pass mark on 20 donors, whose depths were 0.15 eV from measured ones on average (75% of the mean depth). Formation energies were checked only for 8 interstitial 3d metals in Si, and were 0.43 eV (16%) from measured ones on average, and mostly too low.", "formation_energies": "They are VASP's, all lowered by 0.03 eV, which is our DFT code's difference from it on single points at a charge of +1, each with its own elements. That is because VASP's PAW files here are lighter. At a charge of −3 the shifted energy still lies about 0.13 eV below our DFT code's."}, "values": {"host_band_gap_in_HSE06_eV": 6.45, "stable_charges": [1, 0, -1], "further_charges_may_be_stable": true, "transition_levels": [{"charges": "+1/0", "above_valence_band_eV": 3.69, "below_conduction_band_eV": 2.76}, {"charges": "0/-1", "above_valence_band_eV": 3.78, "below_conduction_band_eV": 2.66}], "formation_energy_with_fermi_level_at_valence_band_top_eV": {"+1": -0.59, "0": 3.1, "-1": 6.88}, "formation_energy_with_fermi_level_in_mid_gap_eV": 2.63, "growth_for_these_energies": {"favours_the_defect": "most", "chemical_potentials_from_elements_at_0_K_eV": {"Sb": -2.29, "Si": -7.11}, "in_equilibrium_with": ["solid SbO₂ from the Materials Project", "solid ZrO₂ from the Materials Project"]}, "unpaired_electrons": {"+1": 0, "0": 1, "-1": 0}, "capture_of_a_carrier": {"charge_before": 0, "captures": "hole", "zero_phonon_line_eV": 3.69, "relaxation_energy_eV": 1.54, "mean_phonon_energy_meV": 54, "huang_rhys_factor": 28.4, "classical_barrier_to_nonradiative_capture_eV": 0.75, "emission_peak_if_radiative_eV": 2.15, "emission_width_at_300_K_eV": 0.77}}, "bader_charges": {"method": "Bader's partition of r²SCAN's density in our DFT code, on VASP's structures and spins, in units of e. They are usually much smaller than formal charges.", "by_the_cell's_charge": {"+1": {"guest": 2.96, "atom_that_it_replaces": 3.32, "nearest_neighbours": [{"element": "O", "count": 4, "mean_charge": -1.25, "in_the_perfect_crystal": -1.52}]}, "0": {"guest": 2.42, "atom_that_it_replaces": 3.32, "nearest_neighbours": [{"element": "O", "count": 4, "mean_charge": -1.27, "in_the_perfect_crystal": -1.52}]}, "−1": {"guest": 1.98, "atom_that_it_replaces": 3.32, "nearest_neighbours": [{"element": "O", "count": 4, "mean_charge": -1.3, "in_the_perfect_crystal": -1.52}]}, "−3": {"guest": 1.34, "atom_that_it_replaces": 3.32, "nearest_neighbours": [{"element": "O", "count": 4, "mean_charge": -1.34, "in_the_perfect_crystal": -1.52}]}}}, "second_code": {"method": "Our DFT code repeated the stable states in r²SCAN as single points on VASP's structures and spins, with its own PAW files and its own energies of the elements. It then searched each for a lower electronic state, with the spin free and the atoms held. The structures, the band edges, any change in a larger supercell and any hydrogen-like estimate are taken from the first calculation, so those aren't checked.", "levels_above_valence_band": {"(+1/0)": {"VASP_eV": 3.69, "dft_eV": 3.77, "difference_as_percent_of_the_gap": 1.3}, "(0/−1)": {"VASP_eV": 3.78, "dft_eV": 3.81, "difference_as_percent_of_the_gap": 0.4}}, "formation_energy_from_the_elements_in_mid_gap": {"VASP_eV": 7.47, "dft_eV": 7.44, "difference_as_percent": -0.4}, "search_by_charge": {"+1": "It found no state more than 0.05 eV lower.", "0": "It found no state more than 0.05 eV lower.", "−1": "It found no state more than 0.05 eV lower.", "−3": "It found no state more than 0.05 eV lower."}}, "g0w0": {"method": "Our DFT code ran G₀W₀ from r²SCAN, without spin–orbit coupling, on the host's own cell, with a k-mesh of 3×3×3, and on the defect's closed shells, with the supercell's 96 sites and one k-point. A closed shell's quasiparticle gives the level with the atoms held, and our own code corrects that for the cell's size, taking its charge as a point. VASP's energy of the relaxation that follows is added where an electron leaves, and subtracted where one arrives. A level that takes several electrons at once is the mean of its steps. These levels weren't converged in the cell's size or checked against measurements, and a d or f level can depend strongly on the functional from which G₀W₀ starts.", "host's_gap_eV": 7.19, "levels": {"(+1/0)": {"r²SCAN's_level_as_percent_of_HSE06's_gap": 57, "G₀W₀'s_level_above_its_valence_band_eV": 4.08, "as_percent_of_its_gap": 57, "steps": [{"from_charge": 1, "to_charge": 0, "G₀W₀'s_level_with_the_atoms_held_eV": 5.64, "r²SCAN's_relaxation_energy_eV": 1.62, "change_in_a_larger_supercell_eV": 0.05}]}, "(0/−1)": {"r²SCAN's_level_as_percent_of_HSE06's_gap": 59, "G₀W₀'s_level_above_its_valence_band_eV": 4.01, "as_percent_of_its_gap": 56, "steps": [{"from_charge": -1, "to_charge": 0, "G₀W₀'s_level_with_the_atoms_held_eV": 2.88, "r²SCAN's_relaxation_energy_eV": 1.11, "change_in_a_larger_supercell_eV": 0.01}]}}}}, "HSE06": {"method": {"name": "HSE06 supercell at one k-point, with the atoms relaxed from where r²SCAN left them after a search in PBEsol, and also from where the other hybrid did, and corrected for its size, with r²SCAN's changes of energy in a larger supercell of 252 atoms", "program": "Our DFT code, after the semilocal runs in VASP 6.6.1, with our own scripts for the search, the relaxations and the size correction", "known_error": "As it's run here, 19 levels of single donors were 0.10 eV from measured ones on average, or 32% of their mean depth. It gave no value for 1 more, which may be the harder ones. The tests of the method as it's run here weren't blind: the calculation, and our rules for which values count, were refined after results on those cases had been seen, though nothing was fitted to them. With an earlier build of VASP, no larger supercell and the atoms held, a blind test missed our pass mark on 20 donors, whose depths were 0.13 eV from measured ones on average (59% of the mean depth)."}, "values": {"host_band_gap_eV": 6.46, "stable_charges": null, "transition_levels": [{"charges": "+1/-1", "above_valence_band_eV": 3.86, "below_conduction_band_eV": 2.59}, {"charges": "-1/-3", "above_valence_band_eV": null, "below_conduction_band_eV": null}]}}, "DD-RSH-CAM": {"method": {"name": "DD-RSH-CAM supercell at one k-point, with the atoms relaxed from where r²SCAN left them after a search in PBEsol, and also from where the other hybrid did, and corrected for its size, with r²SCAN's changes of energy in a larger supercell of 252 atoms", "program": "Our DFT code, after the semilocal runs in VASP 6.6.1, with our own scripts for the search, the relaxations and the size correction", "known_error": "As it's run here, 20 levels of single donors were 0.15 eV from measured ones on average, or 50% of their mean depth, and mostly too deep. The tests of the method as it's run here weren't blind: the calculation, and our rules for which values count, were refined after results on those cases had been seen, though nothing was fitted to them. With an earlier build of VASP, no larger supercell and the atoms held, a blind test missed our pass mark on 17 donors, whose depths were 0.19 eV from measured ones on average (79% of the mean depth)."}, "values": {"host_band_gap_eV": 8.0, "stable_charges": null, "transition_levels": [{"charges": "+1/-1", "above_valence_band_eV": 5.01, "below_conduction_band_eV": 2.99}, {"charges": "-1/-3", "above_valence_band_eV": null, "below_conduction_band_eV": null}, {"charges": "-3/-4", "above_valence_band_eV": null, "below_conduction_band_eV": null}, {"charges": "-4/-5", "above_valence_band_eV": null, "below_conduction_band_eV": null}]}}}, "agreement": "This defect has no settled list of stable charges in HSE06 or DD-RSH-CAM, so the functionals aren't compared on those, or on whether it has donor or acceptor levels. The one level that can be compared is (+1/−1): HSE06 and DD-RSH-CAM put it 60% and 63% of the way up their gaps, and differ by 3% of the gap. Levels that aren't settled in HSE06 and DD-RSH-CAM are left out of this comparison, and may differ more. These results aren't independent: the hybrids start from r²SCAN's structures and spins, or from each other's, and try no other charge, and r²SCAN takes HSE06's band edges.", "formation_energy_from_the_elements_in_mid_gap": {"about": "The guest comes from its element at 0 K, and any atom that it replaces returns to its own, so no compound limits their chemical potentials. The Fermi level is in the middle of HSE06's gap, and each method has its own lowest charge there. The elements have r²SCAN's structures and magnetic orders in each method, but for weak moments and moves worth under 0.05 eV, and any change that r²SCAN found in a larger supercell is added in each. Unless it's noted otherwise, the r²SCAN and rev-vdW-DF2 values are VASP's, shifted by our DFT code's difference from it on single points in r²SCAN. The HSE06 value comes from the same code and supercells as its levels, with no dispersion forces. The rev-vdW-DF2 value comes from single points in VASP on r²SCAN's structures and spins, at each charge within 0.5 eV of the lowest in r²SCAN. HSE06's and rev-vdW-DF2's formation energies haven't been checked against measurements.", "r²SCAN": {"program": "VASP, shifted towards our DFT code", "charge": 1, "energy_eV": 7.44}, "HSE06": {"no_value": "It isn't settled in this method."}, "rev-vdW-DF2": {"program": "VASP, shifted towards our DFT code", "charge": 1, "energy_eV": 7.49}, "agreement": {"on_the_sign": "they agree", "spread_eV": 0.05, "spread_as_percent_of_the_mean_size": 1}}, "explaining_quantities": {"about": "These are for the first supercell, and the charges that came out stable, except those whose energy is only an estimate. Each functional relaxes from the last one's structure, and stops once it's predicted to gain under 8 meV more (16 in r²SCAN, after its first step), so distances may be a few hundredths of an Å off its own minimum, or still the last one's. One k-point can split bonds that should be equal, by as much as 6% for a soft centre in a narrow gap, and so a splitting of that size doesn't show a real distortion. A guest's move off its site may be false too. Orbitals are Kohn–Sham ones at the supercell's one k-point, which misses the band edges, and count from that functional's own valence-band top with no correction for the cell's charge, so they aren't transition levels. The nearest atoms needn't all be bonded.", "host_band_edges_on_r²SCAN's_structure_with_the_mean_potentials_aligned": {"r²SCAN": {"valence_band_top_eV": 0.0, "conduction_band_bottom_eV": 5.23}, "HSE06": {"valence_band_top_eV": -0.82, "conduction_band_bottom_eV": 5.63}}, "host_static_permittivity_in_r²SCAN_principal_values": [11.9, 12.6, 12.6], "r²SCAN": {"moments_and_shares": "within VASP's atomic spheres", "nearest_atoms_of_the_replaced_atom_Å": {"O": [1.62, 1.62, 1.62, 1.62]}, "by_charge": {"+1": {"no_atom_moved_in_this_functional": true, "nearest_atoms_Å": {"O": [1.84, 1.84, 1.84, 1.84]}, "guest_off_its_site_Å": 0.01, "largest_move_of_a_host_atom_Å": 0.24, "the_cell's_moment_μB": 0, "highest_filled_orbital": {"eV": -0.05, "percent_on_the_guest": 0}, "lowest_empty_orbital": {"eV": 3.88, "percent_on_the_guest": 29}}, "0": {"nearest_atoms_Å": {"O": [1.92, 1.92, 1.92, 1.92]}, "guest_off_its_site_Å": 0.38, "largest_move_of_a_host_atom_Å": 0.58, "the_cell's_moment_μB": 1, "moment_on_the_guest_μB": 0.25, "highest_filled_orbital": {"eV": 2.14, "percent_on_the_guest": 33}, "lowest_empty_orbital": {"eV": 3.43, "percent_on_the_guest": 33}}, "-1": {"nearest_atoms_Å": {"O": [1.98, 1.98, 2.03, 2.03]}, "guest_off_its_site_Å": 0.53, "largest_move_of_a_host_atom_Å": 0.73, "the_cell's_moment_μB": 0, "highest_filled_orbital": {"eV": 2.37, "percent_on_the_guest": 31}, "lowest_empty_orbital": {"eV": 5.21, "percent_on_the_guest": 5}}, "-3": {"is_settled": false, "nearest_atoms_Å": {"O": [2.0, 2.05, 2.12, 2.14]}, "guest_off_its_site_Å": 0.68, "largest_move_of_a_host_atom_Å": 1.55, "the_cell's_moment_μB": 0, "highest_filled_orbital": {"eV": 3.85, "percent_on_the_guest": 20}, "lowest_empty_orbital": {"eV": 5.21, "percent_on_the_guest": 2}}}}, "HSE06": {"moments_and_shares": "Hirshfeld's and Voronoi's, in our DFT code", "nearest_atoms_of_the_replaced_atom_Å": {"O": [1.62, 1.62, 1.62, 1.62]}, "by_charge": {"+1": {"is_settled": false, "nearest_atoms_Å": {"O": [1.82, 1.82, 1.83, 1.83]}, "guest_off_its_site_Å": 0.0, "largest_move_of_a_host_atom_Å": 0.22, "the_cell's_moment_μB": 0, "highest_filled_orbital": {"eV": -0.05, "percent_on_the_guest": 0}, "lowest_empty_orbital": {"eV": 5.31, "percent_on_the_guest": 30}}, "-1": {"is_settled": false, "nearest_atoms_Å": {"O": [1.98, 1.98, 2.02, 2.02]}, "guest_off_its_site_Å": 0.52, "largest_move_of_a_host_atom_Å": 0.71, "the_cell's_moment_μB": 0, "highest_filled_orbital": {"eV": 2.75, "percent_on_the_guest": 34}, "lowest_empty_orbital": {"eV": 6.41, "percent_on_the_guest": 8}}, "-3": {"is_settled": false, "nearest_atoms_Å": {"O": [1.98, 2.04, 2.12, 2.13]}, "guest_off_its_site_Å": 0.68, "largest_move_of_a_host_atom_Å": 1.54, "the_cell's_moment_μB": 0, "highest_filled_orbital": {"eV": 4.38, "percent_on_the_guest": 22}, "lowest_empty_orbital": {"eV": 6.42, "percent_on_the_guest": 2}}}}, "DD-RSH-CAM": {"moments_and_shares": "Hirshfeld's and Voronoi's, in our DFT code", "nearest_atoms_of_the_replaced_atom_Å": {"O": [1.62, 1.62, 1.62, 1.62]}, "by_charge": {"+1": {"is_settled": false, "nearest_atoms_Å": {"O": [1.82, 1.82, 1.82, 1.82]}, "guest_off_its_site_Å": 0.0, "largest_move_of_a_host_atom_Å": 0.22, "the_cell's_moment_μB": 0, "highest_filled_orbital": {"eV": -0.05, "percent_on_the_guest": 0}, "lowest_empty_orbital": {"eV": 6.97, "percent_on_the_guest": 30}}, "-1": {"is_settled": false, "nearest_atoms_Å": {"O": [1.97, 1.97, 2.02, 2.03]}, "guest_off_its_site_Å": 0.5, "largest_move_of_a_host_atom_Å": 0.7, "the_cell's_moment_μB": 0, "highest_filled_orbital": {"eV": 3.19, "percent_on_the_guest": 37}, "lowest_empty_orbital": {"eV": 7.91, "percent_on_the_guest": 10}}, "-3": {"is_settled": false, "nearest_atoms_Å": {"O": [1.96, 1.99, 2.01, 2.13]}, "guest_off_its_site_Å": 0.56, "largest_move_of_a_host_atom_Å": 1.53, "the_cell's_moment_μB": 0, "highest_filled_orbital": {"eV": 4.91, "percent_on_the_guest": 18}, "lowest_empty_orbital": {"eV": 7.93, "percent_on_the_guest": 1}}, "-4": {"is_settled": false, "nearest_atoms_Å": {"O": [2.08, 2.09, 2.13, 2.51]}, "guest_off_its_site_Å": 0.87, "largest_move_of_a_host_atom_Å": 1.51, "the_cell's_moment_μB": 1, "moment_on_the_guest_μB": 0.15, "highest_filled_orbital": {"eV": 5.51, "percent_on_the_guest": 14}, "lowest_empty_orbital": {"eV": 7.98, "percent_on_the_guest": 0}}, "-5": {"is_settled": false, "nearest_atoms_Å": {"O": [2.1, 2.22, 2.5], "Zr": [2.69]}, "guest_off_its_site_Å": 0.94, "largest_move_of_a_host_atom_Å": 2.17, "the_cell's_moment_μB": 0, "highest_filled_orbital": {"eV": 5.25, "percent_on_the_guest": 36}, "lowest_empty_orbital": {"eV": 7.82, "percent_on_the_guest": 2}}}}}, "structure": {"host": {"relaxed_in": "r²SCAN", "relaxed_by": "our DFT code", "origin_choice": 2, "cell": {"a": 6.623, "c": 5.988}, "sites": [["Zr", "4a", 0, 0.75, 0.125], ["Si", "4b", 0, 0.25, 0.375], ["O", "16h", 0, 0.066, 0.1958]], "starting_structure": "a measured one from the Crystallography Open Database"}, "defect_in_r²SCAN": {"supercell_vectors_Å": [[6.623, -6.623, 5.988], [6.623, 6.623, 5.988], [-6.623, -6.623, 5.988]], "the_16_nearest_atoms_from_the_guest_by_charge_Å": {"+1": [["O", 0.0, 1.3, -1.3], ["O", 1.3, -0.02, 1.3], ["O", -0.01, -1.31, -1.3], ["O", -1.31, -0.01, 1.3], ["Zr", 0.0, -0.01, 3.13], ["Zr", 0.0, 0.0, -3.13], ["O", 0.0, 2.07, 2.57], ["O", 2.07, -0.01, -2.58], ["O", -2.08, 0.0, -2.58], ["O", -0.01, -2.08, 2.58], ["O", 3.26, 1.21, -0.42], ["O", 1.21, 3.26, 0.42], ["O", -1.22, 3.26, 0.42], ["O", 1.21, -3.27, 0.42], ["O", -3.27, 1.21, -0.42], ["O", 3.27, -1.22, -0.42]], "0": [["O", 0.26, 1.47, -1.2], ["O", 1.47, 0.28, 1.2], ["O", -1.09, 0.72, 1.41], ["O", 0.71, -1.09, -1.42], ["O", 0.22, -1.77, 2.53], ["O", -1.79, 0.23, -2.54], ["Zr", 0.25, 0.34, 3.09], ["Zr", 0.33, 0.26, -3.09], ["O", -2.97, -0.91, -0.38], ["O", -0.92, -2.97, 0.37], ["Si", 0.27, -3.02, 1.48], ["Si", -3.03, 0.29, -1.49], ["O", 1.5, -3.04, 0.43], ["O", -3.05, 1.51, -0.43], ["Zr", 0.29, -3.12, -1.59], ["Zr", -3.12, 0.31, 1.58]], "-1": [["O", -1.55, 0.35, 1.18], ["O", -0.37, 1.55, -1.18], ["O", 0.98, 0.95, 1.5], ["O", -0.97, -0.99, -1.49], ["O", 1.68, 0.3, -2.54], ["O", -0.31, -1.69, 2.54], ["O", 0.81, -2.95, 0.37], ["O", 2.95, -0.82, -0.37], ["Zr", -0.34, 0.46, 3.06], ["Zr", -0.47, 0.34, -3.06], ["Si", 2.91, 0.38, -1.48], ["Si", -0.38, -2.92, 1.48], ["O", 2.92, 1.62, -0.44], ["O", -1.62, -2.92, 0.44], ["Zr", 2.96, 0.42, 1.6], ["Zr", -0.43, -2.97, -1.6]], "-3, not settled": [["O", 0.77, -1.17, -1.42], ["O", 0.64, 1.36, -1.39], ["O", 1.9, 0.19, 0.91], ["O", -0.38, 1.59, 1.38], ["Zr", -2.46, 0.23, 1.23], ["Zr", 0.67, 0.24, 2.75], ["O", -2.79, -1.07, -0.62], ["O", -1.47, 0.1, -2.78], ["O", -0.55, -3.13, 0.22], ["Si", -2.69, 0.16, -1.69], ["O", 0.7, -2.02, 2.42], ["Zr", 0.67, 0.13, -3.17], ["O", -2.84, 1.45, -0.73], ["Si", 0.53, 3.14, 1.33], ["Si", 0.67, -3.2, 1.31], ["O", -1.47, 0.13, 3.24]]}}}, "notes": {"on all the methods": ["Charges from +1 to −5 were calculated, in a supercell of 96 atoms whose images lie 11.1 Å apart. There, at one mean-value k-point, away from Γ, VASP relaxed 93 defect structures with PBEsol, and then, with r²SCAN, the best at each charge that the defect held. A relaxation stops, often at its first step in the second functional, once it is predicted to gain under 4 meV more in the first or 8 meV in the second (16 after its first step), and that gain is counted. One that runs out of steps may have up to 50 meV left. The size correction (after Kumagai and Oba) uses a static permittivity of 11.9 to 12.6 by axis. Of the structures in PBEsol, 52 began from random distortions, at charges of +1, 0, −1, −2, −3, −4 and −5, and two of these came to no usable end. Where PBEsol left other forms near the best there, the lowest few were relaxed in r²SCAN too. Last, seven in PBEsol began from the best structure of a nearby charge. That stage, with its finds carried to nearby charges, lowered the first supercell's own state by 0.29 eV at −3 and 0.19 eV at −4.", "Only the nearest neighbours are listed, so longer bonds may be left out.", "Every value leaves out spin–orbit coupling, which in r²SCAN hardly changes the host's gap.", "The host was relaxed with its symmetry kept. On a coarser k-mesh that both codes took, VASP's gap with the supercell's PAW files differs from our DFT code's in HSE06 by +0.007 eV (+0.1%), and in DD-RSH-CAM by +0.024 eV (+0.3%).", "DD-RSH-CAM's share of exact exchange comes from the electronic permittivity in r²SCAN, and wasn't made self-consistent. Fitted to the screening in the random-phase approximation on r²SCAN's bands, its inverse range is 1.47 Å⁻¹.", "The search can still miss a lower structure. In 91 settled defects of a random sample, twelve further random starting structures at each charge that they held lowered the least energy at some Fermi level by over 0.1 eV in 11, in r²SCAN's first supercell. The median of those falls was 0.4 eV (17% of the gap), and the largest 1.9 eV. Counting unstable charges too, 27 of 424 states fell by over 0.1 eV. This record's values include no such further random structures.", "At a charge of −3 and −4, the stage with random starts replaced the search's earlier state, for a gain of under 0.5 eV. That earlier state didn't go on to any larger supercell or hybrid, where it could be the lower. ", "To scale any error here, 0.1 eV is 1.6% of this crystal's gap in HSE06. The tests and other runs of ours that the methods' notes cite mostly used earlier builds of the programs."], "on r²SCAN": ["Aligned by the mean electrostatic potential, HSE06's valence-band top lies 0.82 eV below r²SCAN's, and its conduction-band bottom 0.40 eV above r²SCAN's, whose gap is 5.23 eV with the supercell's settings. Unless it is said below, a deep level stays put while those edges move, so its depth changes by that edge's shift.", "With r²SCAN, VASP also relaxed the states that are stable or nearly so in a larger supercell, of 252 atoms whose images lie 14.5 Å apart, and corrected them likewise. That changed their energies by −0.09 eV at +1, −0.04 eV at 0, −0.03 eV at −1, −0.01 eV at −2, +0.01 eV at −3, −0.12 eV at −4 and −0.14 eV at −5. The results include those changes, while the structures and the relaxation that follows a capture are the first cell's. Any other charge takes the change of the nearest one that was repeated. Counting from the valence-band top, the first cell alone gave (+1/0) at 3.64 eV; (0/−1) at 3.77 eV; (−1/−3) at 5.99 eV. Not all of that is settled.", "At a charge of +1, it has 4 O at 1.84 Å, where Si had 4 O at 1.62 Å. At a charge of 0, with one unpaired electron and 82% of the atoms' spin on one Sb and two O, it has 4 O at 1.92 Å, where Si had 4 O at 1.62 Å, and lies 0.4 Å off the site. At a charge of −1, it has 4 O at 1.98 to 2.03 Å, where Si had 4 O at 1.62 Å, and lies 0.5 Å off the site, and 2 O atoms have moved 0.7 Å away from the defect's site. At a charge of −3, it has 4 O at 2.00 to 2.14 Å, where Si had 4 O at 1.62 Å, and lies 0.7 Å off the site, and one O atom has moved 1.6 Å off its site.", "At a charge of −5 it or the atoms near it can rearrange, but the best such structure that was found misses being stable by 0.13 eV where it comes nearest: it has 3 O at 2.13 to 2.36 Å, where Si had 4 O at 1.62 Å (of which 1 O is now 3.09 Å away), and lies 0.9 Å off the site, and one O atom has moved 2.3 Å away from the defect's site.", "At a charge of 0 the defect can capture a hole from the valence-band top, which frees 3.69 eV. The atoms then move, by 5.7 amu^½ Å in mass-weighted distance, and give 1.54 eV to phonons, so the emission peaks at 2.15 eV. Of that relaxation, 0.32 eV is the correction for the cell's size, mostly for the ions' polarisation beyond it. The motion and its forces are only those within the cell. By the forces that set off that motion, the phonons' mean energy is 54 meV, and so the Huang–Rhys factor is 28. That makes the band 0.68 eV wide at half its height in the cold, and 0.77 eV at 300 K. The two states' parabolas cross 0.75 eV up, which is the classical barrier to capture without light. Any error in HSE06's gap passes into these energies. Stiff modes rule the phonons' mean energy, so the Huang–Rhys factor is a lower bound. The hole is taken from its band's edge, though by this method it first traps itself in this crystal, by 0.32 eV, which would lower the zero-phonon line by as much. In our tests of an earlier version of this method in GaN, emission peaks were 0.15 to 0.9 eV too low, or 4 to 26% of its gap.", "At a charge of −3, but for the move of the conduction-band bottom to HSE06's, electrons are bound hardly more deeply than in the perfect crystal, if at all, and may lie on the host. So that charge isn't counted. Whether a charge more negative than −1 is stable isn't known, since that turns on an energy that this method can't give.", "These numbers aren't settled, and are only for information. With the Fermi level at the valence-band top, the formation energy came out at 13.13 eV at a charge of −2, 18.91 eV at −3, 25.46 eV at −4 and 31.94 eV at −5. Counted from the valence-band top, the runs put the level (−1/−3) at 6.01 eV.", "O₂ is taken as no richer than at 1000 K and 1 bar, and all else is at 0 K. With the Fermi level less than 0.59 eV above the valence-band top its energy is below zero, so it would form until it had pushed the Fermi level back.", "The supercell's shape and volume were held, and the strain around this Sb reaches its images, so the formation energies may be too high or too low.", "The charge 0 is stable by only 0.05 eV, which is within this method's error, so it may not be stable at all. HSE06 often makes so wide a gap too narrow, by a few tenths of an eV or, in the widest, by over 2 eV, so levels may lie further from one edge or both than is given, and one just inside the true gap may be missed. The edges' error also passes into the formation energies of charged states, and of those with a shallow or localised carrier.", "The chemical potentials rest on energies at 0 K in r²SCAN, by our DFT code, of the elements, the host and any competing phases, each relaxed within its symmetry and searched for lower magnetic states in small cells. Those phases were picked from lists of known and predicted crystals by earlier calculations and learned potentials' estimates, so one may have been missed. Unmeasured cells that seem to be only the host with a little of the guest weren't counted.", "The formation energy depends only on the difference between the two chemical potentials, and other pairs may give the same."], "on HSE06": ["Our DFT code then relaxed the perfect cell and nine of the defect's structures in HSE06, on the same lattice. The perfect cell's atoms moved by up to 0.01 Å, which gained 0.01 eV, and the defect's structures were given the same moves beforehand. The valence-band top and the gap of 6.46 eV are HSE06's by our DFT code for the crystal's own cell, whose atoms were relaxed likewise, but on a k-mesh and with its symmetry kept. That widened the gap by 0.01 eV.", "The study in r²SCAN has these doubts. At a charge of −3, but for the move of the conduction-band bottom to HSE06's, electrons are bound hardly more deeply than in the perfect crystal, if at all, and may lie on the host. So that charge isn't counted. Whether a charge more negative than −1 is stable isn't known, since that turns on an energy that this method can't give. The hybrid started only from its structures and what those became in the other hybrid, so a level beside a charge of −3 isn't settled here either.", "At each structure's end our DFT code searched for a lower electronic state, with the net spin free. The atoms were held in that search, so it can miss a state that is lower only once they have moved. For the states that count it found none more than 0.03 eV lower.", "At a charge of −3 the defect was also relaxed from the structure and spin that it has in DD-RSH-CAM, which gave no clearly lower state that it holds tightly.", "With r²SCAN, VASP also relaxed the states that are stable or nearly so in a larger supercell, of 252 atoms whose images lie 14.5 Å apart, and corrected them likewise. That changed their energies by −0.09 eV at +1, −0.04 eV at 0, −0.03 eV at −1, −0.01 eV at −2, +0.01 eV at −3, −0.12 eV at −4 and −0.14 eV at −5. HSE06 wasn't run in that cell, and its energies at those charges are given the same changes. Any other charge takes the change of the nearest one that was repeated.", "As the Fermi level rises through the gap, the defect's charge seems to go from +1 to −1, then −3. (+1/−1) lies 3.86 eV above the valence-band top and 2.59 eV below the conduction-band bottom. It takes more than one electron at once, but there the charge 0 lies 0.05 eV higher, so near that a negative U isn't shown. (−1/−3) isn't settled, and came out 6.11 eV above the valence-band top and 0.35 eV below the conduction-band bottom. It takes more than one electron at once (negative U), and there the charge −2 lies 0.27 eV higher.", "Counting from the valence-band top, the study from r²SCAN's energies, in HSE06's gap of 6.45 eV on r²SCAN's structure, has (+1/0) at 3.69 eV; (0/−1) at 3.78 eV; (−1/−3) at 6.01 eV. Not all of that study's levels are settled.", "At a charge of +1, it has 4 O at 1.83 Å, where Si had 4 O at 1.62 Å. At a charge of −1, it has 4 O at 1.98 to 2.02 Å, where Si had 4 O at 1.62 Å, and lies 0.5 Å off the site, and 2 O atoms have moved 0.7 Å away from the defect's site. At a charge of −3, it has 4 O at 1.98 to 2.13 Å, where Si had 4 O at 1.62 Å, and lies 0.7 Å off the site, and one O atom has moved 1.5 Å off its site.", "At a charge of −5 it can rearrange, but the best such structure that was found misses being stable by 0.15 eV where it comes nearest: it has 3 O at 2.13 to 2.39 Å, where Si had 4 O at 1.62 Å (of which 1 O is now 3.06 Å away), and lies 0.9 Å off the site, and one O atom has moved 2.2 Å away from the defect's site.", "The defect's own relaxation in HSE06 gained 0.03 eV at +1, 0.02 eV at 0, 0.02 eV at −1, 0.03 eV at −2, 0.03 eV at −3, 0.03 eV at −4 and 0.04 eV at −5.", "The following capture's numbers are only for information, and aren't settled, since one of its two states isn't counted as stable. At a charge of −1 the defect can capture a hole from the valence-band top, which frees 3.81 eV. The atoms then move, by 2.6 amu^½ Å in mass-weighted distance, and give 1.20 eV to phonons, so the emission peaks at 2.61 eV. Of that relaxation, 0.33 eV is the correction for the cell's size, mostly for the ions' polarisation beyond it. The motion and its forces are only those within the cell. By the forces that set off that motion, the phonons' mean energy is 67 meV, and so the Huang–Rhys factor is 18. That makes the band 0.67 eV wide at half its height in the cold, and 0.72 eV at 300 K. The two states' parabolas cross 1.4 eV up, which is the classical barrier to capture without light. Any error in HSE06's gap passes into these energies. This capture is at the level (0/−1), 3.81 eV above the valence-band top and 2.65 eV below the conduction-band bottom. That isn't among the levels above, since the state at a charge of 0 misses being stable by 0.05 eV where it comes nearest. In that state, with one unpaired electron and 78% of the atoms' spin on one Sb and two O, it has 4 O at 1.91 Å, where Si had 4 O at 1.62 Å, and lies 0.4 Å off the site.", "HSE06 often makes so wide a gap too narrow, by a few tenths of an eV or, in the widest, by over 2 eV, so levels may lie further from one edge or both than is given, and one just inside the true gap may be missed."], "on DD-RSH-CAM": ["Our DFT code then relaxed the perfect cell and nine of the defect's structures in DD-RSH-CAM, on the same lattice. The perfect cell's atoms moved by up to 0.01 Å, which gained 0.12 eV, and the defect's structures were given the same moves beforehand. The valence-band top and the gap of 8.00 eV are DD-RSH-CAM's by our DFT code for the crystal's own cell, whose atoms were relaxed likewise, but on a k-mesh and with its symmetry kept. That narrowed the gap by 0.01 eV. DD-RSH-CAM's share of exact exchange falls from 100% at short range to 26% at long range, which is the inverse of the crystal's electronic permittivity, and is half way between at 0.3 Å. Where a band edge is made of d levels whose shell isn't full, DD-RSH-CAM's gap can be far too wide: by 1 to 3 eV in the monoxides from MnO to NiO (Liu et al., 2020, J. Phys.: Condens. Matter 32, 015502). In our tests it is 0.7 eV too wide in TiO₂, whose shell is empty, and in LiCoO₂, whose cobalt has no moment, it is 6.5 eV where HSE06 gives 4.2.", "The study in r²SCAN has these doubts. At a charge of −3, but for the move of the conduction-band bottom to HSE06's, electrons are bound hardly more deeply than in the perfect crystal, if at all, and may lie on the host. So that charge isn't counted. Whether a charge more negative than −1 is stable isn't known, since that turns on an energy that this method can't give. The hybrid started only from its structures and what those became in the other hybrid, so a level beside a charge of −3 isn't settled here either.", "At each structure's end our DFT code searched for a lower electronic state, with the net spin free. The atoms were held in that search, so it can miss a state that is lower only once they have moved. For the states that count it found none more than 0.03 eV lower.", "At a charge of −3 the defect was also relaxed from the structure and spin that it has in HSE06, which gave no clearly lower state that it holds tightly.", "With r²SCAN, VASP also relaxed the states that are stable or nearly so in a larger supercell, of 252 atoms whose images lie 14.5 Å apart, and corrected them likewise. That changed their energies by −0.09 eV at +1, −0.04 eV at 0, −0.03 eV at −1, −0.01 eV at −2, +0.01 eV at −3, −0.12 eV at −4 and −0.14 eV at −5. DD-RSH-CAM wasn't run in that cell, and its energies at those charges are given the same changes. Any other charge takes the change of the nearest one that was repeated.", "As the Fermi level rises through the gap, the defect's charge seems to go from +1 to −1, then −3, then −4, then −5. (+1/−1) lies 5.01 eV above the valence-band top and 2.99 eV below the conduction-band bottom. It takes more than one electron at once, but there the charge 0 lies 0.04 eV higher, so near that a negative U isn't shown. (−1/−3) isn't settled, and came out 7.24 eV above the valence-band top and 0.75 eV below the conduction-band bottom. It takes more than one electron at once (negative U), and there the charge −2 lies 0.24 eV higher. (−3/−4) isn't settled, and came out 7.53 eV above the valence-band top and 0.46 eV below the conduction-band bottom. (−4/−5) isn't settled, and came out 7.80 eV above the valence-band top and 0.20 eV below the conduction-band bottom.", "Counting from the valence-band top, the study from r²SCAN's energies, in HSE06's gap of 6.4 eV, has (+1/0) at 3.69 eV; (0/−1) at 3.78 eV; (−1/−3) at 6.01 eV. That puts (+1/0) 2.76 eV, (0/−1) 2.66 eV and (−1/−3) 0.44 eV below HSE06's conduction-band bottom. Not all of that study's levels are settled.", "At a charge of +1, it has 4 O at 1.82 Å, where Si had 4 O at 1.62 Å. At a charge of −1, it has 4 O at 1.97 to 2.03 Å, where Si had 4 O at 1.62 Å, and lies 0.5 Å off the site, and 2 O atoms have moved 0.7 Å away from the defect's site. At a charge of −3, it has 4 O at 1.96 to 2.13 Å, where Si had 4 O at 1.62 Å, and lies 0.6 Å off the site, and one O atom has moved 1.5 Å off its site. At a charge of −4, with one unpaired electron and 57% of the atoms' spin on one Zr, it has 4 O at 2.08 to 2.51 Å, where Si had 4 O at 1.62 Å, and lies 0.9 Å off the site, and one O atom has moved 1.5 Å off its site. At a charge of −5, it has 3 O at 2.10 to 2.50 Å, where Si had 4 O at 1.62 Å (of which 1 O is now 2.97 Å away), and lies 0.9 Å off the site, and 2 O atoms have moved 1.6 to 2.2 Å away from the defect's site.", "The defect's own relaxation in DD-RSH-CAM gained 0.04 eV at +1, 0.06 eV at 0, 0.07 eV at −1, 0.10 eV at −2, 0.13 eV at −3, 0.13 eV at −4 and 0.18 eV at −5.", "The following capture's numbers are only for information, and aren't settled, since one of its two states isn't counted as stable. At a charge of −1 the defect can capture a hole from the valence-band top, which frees 4.97 eV. The atoms then move, by 2.8 amu^½ Å in mass-weighted distance, and give 1.36 eV to phonons, so the emission peaks at 3.61 eV. Of that relaxation, 0.34 eV is the correction for the cell's size, mostly for the ions' polarisation beyond it. The motion and its forces are only those within the cell. By the forces that set off that motion, the phonons' mean energy is 69 meV, and so the Huang–Rhys factor is 20. That makes the band 0.72 eV wide at half its height in the cold, and 0.77 eV at 300 K. The two states' parabolas cross 2.4 eV up, which is the classical barrier to capture without light. Any error in DD-RSH-CAM's gap passes into these energies. This capture is at the level (0/−1), 4.97 eV above the valence-band top and 3.03 eV below the conduction-band bottom. That isn't among the levels above, since the state at a charge of 0 misses being stable by 0.04 eV where it comes nearest. In that state, with one unpaired electron and 80% of the atoms' spin on one Sb and two O, it has 4 O at 1.91 Å, where Si had 4 O at 1.62 Å, and lies 0.3 Å off the site.", "That near the conduction-band bottom, and at so high a charge, (−4/−5) may not lie in the gap at all, given the error of the correction for the cell's size. At a charge of −5 the correction for the cell's size is 3.2 eV. It takes the charge as a point, and hasn't been tested here at so high a charge, so what rests on that state is less sure than usual."]}, "run_times": ["HSE06 single point, with a search for lower states, in our DFT code, 2 runs (96 atoms): 385 to 1,527 s each on 8 vCPUs (AMD EPYC, Intel Xeon).", "HSE06 relaxation, with a search for lower states, in our DFT code, 11 runs (96 atoms): 219 to 5,340 s each on 8 vCPUs (AMD EPYC, Intel Xeon).", "HSE06 band edges of the host in our DFT code (12 atoms): 14 s on 16 vCPUs (AMD EPYC).", "HSE06 relaxation of the host's own cell in our DFT code (12 atoms): 37 s on 8 vCPUs (Intel Xeon).", "HSE06 band edges of the host in our DFT code (12 atoms): 145 s on 8 vCPUs (Intel Xeon).", "DD-RSH-CAM single point, with a search for lower states, in our DFT code, 2 runs (96 atoms): 680 to 712 s each on 8 vCPUs (AMD EPYC).", "DD-RSH-CAM relaxation, with a search for lower states, in our DFT code, 11 runs (96 atoms): 500 to 5,114 s each on 8 vCPUs (AMD EPYC, Intel Xeon).", "DD-RSH-CAM band edges of the host in our DFT code (12 atoms): 18 s on 16 vCPUs (AMD EPYC).", "DD-RSH-CAM relaxation of the host's own cell in our DFT code (12 atoms): 68 s on 8 vCPUs (AMD EPYC).", "DD-RSH-CAM band edges of the host in our DFT code (12 atoms): 216 s on 8 vCPUs (Intel Xeon).", "HSE06 single point of a reference in our DFT code, 2 runs (2 atoms): 11 to 36 s each on 8 vCPUs (AMD EPYC).", "r²SCAN single point, with a search for lower states, in our DFT code, 5 runs (96 atoms): 43 to 248 s each on 8 vCPUs (AMD EPYC, Intel Xeon).", "r²SCAN single point of a reference in our DFT code, 2 runs (2 atoms): 3 to 5 s each on 8 vCPUs (AMD EPYC).", "G₀W₀ of the host in our DFT code (12 atoms): 8 s on 16 vCPUs (AMD EPYC).", "G₀W₀ of a doped supercell in our DFT code, 3 runs (96 atoms): 90 to 132 s each on 16 vCPUs (AMD EPYC, Intel Xeon)."]}